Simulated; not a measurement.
{"defect": "a vacancy of O", "place": "1.6 Å into the amorphous SiO₂ from interface 1, amorphous La₂O₃ under amorphous SiO₂", "stack": "amorphous La₂O₃ on amorphous SiO₂", "series": ["the O vacancy in a stack of amorphous La₂O₃ on amorphous SiO₂, by its depth at interface 1, amorphous La₂O₃ under amorphous SiO₂"], "model": "The clean cell has 195 atoms and is 11.0 × 11.0 Å in the plane. It repeats 13 Å of amorphous La₂O₃ and 13 Å of amorphous SiO₂, with no vacuum. The periodic stack has 13 Å of amorphous La₂O₃ and 13 Å of amorphous SiO₂, with two abrupt interfaces and no hydrogen. Both glasses were melted and quenched together, with walls to keep their cations from mixing, on the learned potential NEP89, and then annealed on the learned potential PET-MAD, while a restraint kept the layers from polarising along the normal. This one was chosen from 8 that r²SCAN relaxed, by their energies, gaps, built-in fields and odd coordinations. r²SCAN aged it by keeping whichever of 280 local disturbances lowered it, and relaxed its atoms and its period at a fixed area. It is one model of many possible local structures.", "method": "Plane-wave PAW DFT in our DFT code, with waves that fade out about a cutoff of 510 eV and end at 561, the one k-point (¼, ¼, ¼) and 0.01 eV of Gaussian smearing. The meta-GGA r²SCAN and the screened hybrid HSE06 each relaxed all the atoms, at a fixed lattice. The learned potential PET-MAD, which knows no charge, relaxed 48 starts near this site and proposed 15 forms. Rough neutral single points, and then the relaxed states' orbitals, suggested which charges could be stable with the Fermi level between about -1.6 and 5.4 eV on HSE06's scale below. No charge past ±4 was tried, nor past ±2 in a cell that differs from the clean one only by an O atom or an added H. r²SCAN relaxed the likeliest forms, and some that were built by rule, with the charge +2, +1, 0, −1 or −2. In each charge that it held, it also relaxed any new form among the lowest two that another learned potential found from those forms and 32 or more distortions. That search had two rounds, whose starts and forms are counted together, repeats included. The second had more and other distortions, and handed up to twice as many forms to r²SCAN. HSE06 relaxed the lowest of them and further starts, with the charge +2, +1 or 0. Each charge's lowest state was then solved again, in every functional, with a free spin and a search for lower electronic states. A charge counts only if it stays at the defect. Its periodic images are removed by this study's own solution of Komsa and Pasquarello's model, with a Gaussian charge and a fitted dipole between layers of calculated permittivity, lined up at the far atoms. As a check, HSE06 relaxed each state again in a cell of twice the area, without that search. A layer's band edges are calculated apart, in the same functional on a k-mesh, and lined up by the potential at its inner atoms. They are the bulk material's, and lack a thin layer's confinement, though a monolayer's are those of the lone sheet. A crystal's have r²SCAN's shift from spin–orbit coupling, which nothing else has, and a glass's lie in the tails of its bands. No energy has vibrations or temperature.", "known_errors": "Against 10 measured levels of dangling bonds at Si and SiC under SiO₂, HSE06 was 0.58 eV off on average (28% of the gap). That failed our check, as it did no better between like cases than predicting no change. On Si its +1/0 levels were on average 0.31 eV too low (28%), and its 0/−1 levels 0.13 eV too high (12%). On SiC those of a C adatom over a second-layer C, which may not be the measured centre, were 2.01 eV too high (62%). Against 46 measured levels of main-group defects in bulk crystals, placed in the middle of such stacks' channels, HSE06 gave a value for 43, and was 0.13 eV off on average (7% of the gap). That missed our marks, but beat predicting no change between like cases. Against 24 measured levels of transition metals placed likewise, HSE06 was 0.18 eV off on average (13% of the gap). That passed our check. Against 9 measured levels in insulators, which are less surely assigned, HSE06 gave a value for 7, and was 0.54 eV off on average (8% of the insulator's calculated gap), mostly too low. That missed our marks, but beat predicting no change between like cases. Against 36 measured valence offsets at insulators, HSE06 was 0.73 eV off on average (36% of their size), mostly too low. That missed our marks, but beat predicting no change between like cases. HSE06's isotropic hyperfine couplings were a median of 22% from 9 measured ones. That missed our marks, but beat predicting no change between like cases. A 4×4 k-mesh moved r²SCAN's formation energies of seven defects by up to 0.03 eV (about 1%) in a stack on Si that is 12 Å wide, and a Si vacancy's by 0.18 eV (about 5%) in one of 11 Å. The search for forms had one round unless the method says two, and it can miss a lower one, above all in a glass. After one round, a harder search put some charge over 0.1 eV lower in r²SCAN in 18 of 70 random defects, by 0.55 eV on average (19% of those formation energies) and up to 1.3. After two, a third round did so in 8 of 50 others, by 0.47 eV on average (23% of those formation energies) and up to 1.0. A state with fewer than two unpaired electrons had our DFT code's light search for lower electronic states, and its standard one lowered none of 180 such states. In 139 defects, VASP's r²SCAN levels on the same structures differed by 0.02 eV on average (0.8% of the first layer's HSE06 gap).", "notes": ["In HSE06's charge +2 every held start rebonded, so that the defect left the site at which it was made, or spread into the glass. A level to a charge that stayed includes that rearrangement, which needn't be undone when the carrier returns.", "In r²SCAN charge +1 lies 1.14 eV lower, by its relaxation alone, once the defect has moved to a site nearby, which isn't counted here.", "In a cell of twice the area, charge +2 relaxed to other bonds, which is part of its change there.", "The defect may have further levels in its own layer's wider gap, since a charge whose orbital lies in the bands of amorphous La₂O₃ can't be kept on it here.", "In the cell of twice the area, the stack rearranged far from the defect in charge +1, so that gives no check."], "conventions": "Edges, levels and orbitals count from each functional's own valence edge of amorphous La₂O₃, where that layer comes nearest to the defect. A formation energy has the Fermi level there, and exchanges atoms with O₂ molecules. Atoms keep their numbers in the clean stack. The near atoms' places count from the defect's centre, with z across the layers. Each is at its periodic image nearest that, so a bond may cross the cell's edge. An IAO charge is an atom's charge in our DFT code's intrinsic atomic orbitals. A distortion includes any shift of whole layers against each other, which so small a cell can exaggerate.", "the_site_in_the_clean_stack_in_HSE06": {"atoms": [{"atom": "O38", "bonds_angstrom": ["Si 1.624", "Si 1.632"], "bond_angles_degrees": [142.9], "iao_charge": -0.92}], "distances_between_its_neighbours_angstrom": [3.09]}, "band_edges_eV": {"HSE06": {"amorphous La₂O₃": {"valence": 0.0, "conduction": 4.72}, "amorphous SiO₂": {"valence": -2.04, "conduction": 5.44}}, "HISS": {"amorphous La₂O₃": {"valence": 0.0, "conduction": 5.35}, "amorphous SiO₂": {"valence": -2.31, "conduction": 6.23}}, "TASK": {"amorphous La₂O₃": {"valence": 0.0, "conduction": 4.85}, "amorphous SiO₂": {"valence": -2.1, "conduction": 6.4}}, "r²SCAN": {"amorphous La₂O₃": {"valence": 0.0, "conduction": 3.73}, "amorphous SiO₂": {"valence": -1.84, "conduction": 4.52}}}, "lowest held charges as the Fermi level rises through the gap of amorphous La₂O₃": {"HSE06": ["+2", "0"], "HISS": ["+2", "0"], "TASK": ["+2", "0"], "r²SCAN": ["+2", "0"]}, "charge_transition_levels": [{"charges": "+2/+1", "eV": {"HSE06": 4.34, "HISS": 4.88, "TASK": 4.47, "r²SCAN": 3.7}, "against amorphous La₂O₃": {"in the gap": ["HSE06", "HISS", "TASK", "r²SCAN"]}, "in_HSE06": {"both_charges_can_be_the_lowest": false, "note": "The two charges differ in their bonds, so the distortion and any relaxation energy include that rebonding, which may have a barrier.", "from the edges of amorphous La₂O₃, eV": {"over_valence": 4.34, "under_conduction": 0.38}, "from the edges of amorphous SiO₂, eV": {"over_valence": 6.38, "under_conduction": 1.09}, "at the fixed atoms of charge +1": {"vertical_level_eV": 0.26}}}, {"charges": "+2/0", "eV": {"HSE06": 2.52, "HISS": 3.03, "TASK": 2.4, "r²SCAN": 1.88}, "against amorphous La₂O₃": {"in the gap": ["HSE06", "HISS", "TASK", "r²SCAN"]}, "in_HSE06": {"both_charges_can_be_the_lowest": true, "mass_weighted_distortion_angstrom_root_u": 28.4, "note": "The two charges differ in their bonds, so the distortion and any relaxation energy include that rebonding, which may have a barrier.", "from the edges of amorphous La₂O₃, eV": {"over_valence": 2.52, "under_conduction": 2.2}, "from the edges of amorphous SiO₂, eV": {"over_valence": 4.56, "under_conduction": 2.92}, "eV in a cell of twice the area": 2.48}}, {"charges": "+1/0", "eV": {"HSE06": 0.7, "HISS": 1.17, "TASK": 0.32, "r²SCAN": 0.05}, "against amorphous La₂O₃": {"in the gap": ["HSE06", "HISS", "TASK", "r²SCAN"]}, "in_HSE06": {"both_charges_can_be_the_lowest": false, "note": "The two charges differ in their bonds, so the distortion and any relaxation energy include that rebonding, which may have a barrier.", "from the edges of amorphous La₂O₃, eV": {"over_valence": 0.7, "under_conduction": 4.02}, "from the edges of amorphous SiO₂, eV": {"over_valence": 2.74, "under_conduction": 4.74}, "at the fixed atoms of charge +1": {"vertical_level_eV": 4.58, "relaxation_energy_eV": 3.88}}}], "charge_states": [{"charge": "+2", "formation_energy_eV": {"HSE06": 0.46, "HISS": -0.1, "r²SCAN": 1.89}, "in_HSE06": {"net_spin_moment_mu_B": 0, "atoms": [{"atom": "Si107", "bonds_angstrom": {"O64": 1.59, "O185": 1.603, "O180": 1.646, "O166": 1.682}, "bond_angles_degrees": [90.2, 103.7, 112.7, 113.6, 115.4, 117.4], "iao_charge": 1.79, "iao_charge_in_the_clean_stack": 1.77}, {"atom": "Si102", "bonds_angstrom": {"O63": 1.591, "O46": 1.623, "O183": 1.645, "O64": 1.657}, "bond_angles_degrees": [104.3, 105.5, 108.1, 110.3, 111.5, 117.1], "iao_charge": 1.79, "iao_charge_in_the_clean_stack": 1.77}, {"atom": "La1", "bonds_angstrom": {"O70": 2.275, "O126": 2.298, "O167": 2.348, "O157": 2.519, "O84": 2.796}, "iao_charge": 1.16, "iao_charge_in_the_clean_stack": 1.08}, {"atom": "O64", "bonds_angstrom": {"Si107": 1.59, "Si102": 1.657}, "bond_angles_degrees": [173.0], "iao_charge": -0.9, "iao_charge_in_the_clean_stack": -0.87}, {"atom": "La3", "bonds_angstrom": {"O47": 2.281, "O89": 2.303, "O178": 2.336, "O195": 2.434, "O134": 3.1}, "iao_charge": 1.1, "iao_charge_in_the_clean_stack": 1.05}, {"atom": "O168", "bonds_angstrom": {"La12": 2.315, "La11": 2.54, "La8": 2.556, "La19": 2.643}, "bond_angles_degrees": [93.1, 94.1, 95.7, 96.0, 108.8, 152.9], "iao_charge": -0.73, "iao_charge_in_the_clean_stack": -0.77}, {"atom": "La4", "bonds_angstrom": {"O146": 2.359, "O177": 2.38, "O184": 2.381, "O85": 2.384, "O151": 2.598, "O74": 2.623}, "iao_charge": 1.1, "iao_charge_in_the_clean_stack": 1.1}, {"atom": "O166", "bonds_angstrom": {"Si107": 1.682, "Si94": 1.716, "La25": 2.875}, "bond_angles_degrees": [90.0, 93.3, 108.2], "iao_charge": -0.91, "iao_charge_in_the_clean_stack": -0.84}], "distances_across_the_defect_angstrom": {"Si107–Si102": 3.24}, "new_bonds_angstrom": {"La3–O134": 3.1, "La4–O151": 2.6, "La6–O176": 2.88, "La19–O168": 2.64, "La20–O73": 2.56, "La24–O89": 2.51, "La25–O151": 2.71, "La31–O89": 2.43, "La34–O62": 2.48, "O64–Si102": 1.66, "Si107–O166": 1.68}, "broken_bonds_angstrom": {"La1–O64": 4.1, "La3–O168": 3.24, "La4–O166": 4.04, "La5–O180": 3.24, "La6–O137": 3.43, "La8–O56": 3.42, "La10–O178": 4.18, "La20–O89": 4.08, "La23–O81": 3.42, "La24–O62": 3.28, "La34–O64": 3.79, "La36–O151": 3.66}, "largest_move_of_a_host_atom_angstrom": {"within 5 Å": 2.06, "beyond": 2.0}, "included_correction_for_periodic_images_eV": 0.07, "near_atoms_angstrom": {"O64": [0.31, -0.19, -0.51], "Si102": [-1.12, -0.98, -0.23], "Si107": [1.64, 0.68, -0.63], "O183": [-2.14, 0.16, 0.38], "O46": [-0.71, -2.2, 0.76], "O180": [1.37, 2.3, -0.56], "O63": [-1.75, -1.55, -1.57], "O185": [2.93, 0.16, 0.16], "O166": [2.17, 0.83, -2.22], "O136": [2.13, -0.89, 2.37], "La5": [-1.53, 2.39, -2.03], "Si125": [-3.63, 0.64, -0.17], "O190": [-0.81, 0.91, -3.61], "Si101": [3.45, -0.7, 1.47], "Si94": [1.92, 2.53, -2.14], "Si124": [-1.01, -3.75, 1.15], "O186": [-3.49, 1.2, -1.7], "La34": [-0.88, -1.5, -3.86], "O157": [2.36, -3.49, -0.65], "La1": [2.89, -2.37, -2.84], "O126": [1.55, -1.81, -4.62], "O151": [3.33, 3.18, -2.47], "La25": [5.03, 1.09, -2.18], "O167": [4.95, -1.26, -3.07], "O84": [4.85, -3.5, -1.2], "O70": [2.81, -4.58, -3.35], "O89": [-1.0, -3.22, -5.56], "O146": [1.82, 2.09, -6.01], "O74": [5.25, 1.51, -4.29], "La4": [3.56, 3.36, -5.05], "O178": [-0.71, -0.38, -7.07], "La19": [-3.94, 2.74, -5.33], "La12": [-5.15, -1.12, -5.32], "O168": [-4.02, 0.43, -6.62], "La3": [-2.2, -2.18, -7.23], "O177": [5.4, 4.72, -4.4], "La8": [-2.32, 1.09, -8.41], "O85": [2.97, 5.13, -6.54], "O184": [5.13, 3.14, -6.82], "O134": [-5.17, -2.98, -6.93], "La11": [4.93, 1.08, -7.96], "O47": [-1.5, -3.91, -8.54], "O195": [-2.74, -1.23, -9.4]}}, "change of HSE06's formation energy in a cell of twice the area, eV": 0.11, "higher_forms_without_the_electronic_search": {"HSE06": [{"eV_higher": 0.05, "net_spin_moment_mu_B": 0, "new_bonds_angstrom": {"La4–O151": 2.58, "La6–O176": 2.97, "La8–O81": 2.78, "La17–O89": 2.44, "La19–O168": 2.53, "La20–O73": 2.57, "La25–O151": 2.68, "La34–O62": 2.45, "O64–Si102": 1.65, "Si107–O166": 1.68}, "broken_bonds_angstrom": {"La1–O64": 4.13, "La4–O166": 4.0, "La6–O137": 3.24, "La8–O168": 3.37, "La17–O142": 3.69, "La24–O62": 3.24, "La34–O64": 3.75, "La36–O151": 3.86}}], "r²SCAN": [{"eV_higher": 0.16, "net_spin_moment_mu_B": 0, "new_bonds_angstrom": {"La4–O151": 2.62, "La8–O81": 2.88, "La17–O89": 2.46, "La25–O151": 2.71, "O64–Si102": 1.66, "Si107–O166": 1.68}, "broken_bonds_angstrom": {"La1–O64": 4.04, "La4–O166": 3.93, "La8–O168": 3.28, "La17–O142": 3.55, "La24–O62": 3.15, "La34–O64": 3.7, "La36–O151": 3.77}}]}}, {"charge": "+1", "formation_energy_eV": {"HSE06": 4.81, "HISS": 4.78, "r²SCAN": 5.59}, "in_HSE06": {"net_spin_moment_mu_B": 1, "atoms": [{"atom": "Si107", "bonds_angstrom": {"O64": 1.57, "O185": 1.625, "O180": 1.664, "O166": 1.738}, "bond_angles_degrees": [87.5, 104.3, 109.9, 112.4, 114.0, 123.6], "iao_charge": 1.73, "iao_charge_in_the_clean_stack": 1.77}, {"atom": "Si102", "bonds_angstrom": {"O63": 1.609, "O46": 1.636, "O183": 1.658}, "bond_angles_degrees": [107.9, 110.6, 113.9], "iao_charge": 1.34, "iao_charge_in_the_clean_stack": 1.77}, {"atom": "La4", "bonds_angstrom": {"O184": 2.31, "O177": 2.324, "O146": 2.395, "O85": 2.432, "O74": 2.492}, "iao_charge": 1.1, "iao_charge_in_the_clean_stack": 1.1}, {"atom": "O166", "bonds_angstrom": {"Si94": 1.688, "Si107": 1.738, "La25": 2.565}, "bond_angles_degrees": [91.0, 107.5, 138.2], "iao_charge": -0.88, "iao_charge_in_the_clean_stack": -0.84}], "distances_across_the_defect_angstrom": {"Si107–Si102": 3.75}, "new_bonds_angstrom": {"La19–O168": 2.82, "Si107–O166": 1.74}, "broken_bonds_angstrom": {"La4–O166": 3.2}, "largest_move_of_a_host_atom_angstrom": {"within 5 Å": 0.97, "beyond": 0.28}, "hirshfeld_spins": {"Si102": 0.58}, "hyperfine_couplings_MHz": [{"atom": "Si102", "isotope": "Si-29", "isotropic": -952.6, "principal_values": [-1058.8, -899.8, -899.1]}, {"atom": "O46", "isotope": "O-17", "isotropic": -100.5, "principal_values": [-112.9, -94.8, -93.9]}, {"atom": "O183", "isotope": "O-17", "isotropic": -87.8, "principal_values": [-110.9, -76.8, -75.8]}, {"atom": "O63", "isotope": "O-17", "isotropic": -45.5, "principal_values": [-72.7, -32.4, -31.3]}], "localised_orbitals": [{"eV": 0.99, "spin": "up", "filling": 1.0, "share_on_the_near_atoms": 0.95, "largest_shares": {"Si102": 0.54, "O63": 0.1, "O183": 0.1}}, {"eV": 4.02, "spin": "down", "filling": 0.0, "share_on_the_near_atoms": 0.9, "largest_shares": {"Si102": 0.45, "O183": 0.09, "O63": 0.08}}], "included_correction_for_periodic_images_eV": 0.02, "near_atoms_angstrom": {"Si102": [-1.24, -1.06, -0.1], "O180": [1.02, 1.9, -0.83], "Si107": [1.97, 0.57, -1.16], "O183": [-2.34, -0.09, 0.69], "O64": [1.44, -0.72, -1.89], "O46": [-0.77, -2.37, 0.76], "O63": [-1.84, -1.57, -1.5], "O185": [3.04, 0.26, 0.02], "O136": [2.13, -0.79, 2.29], "La5": [-1.41, 2.34, -1.96], "Si125": [-3.68, 0.52, -0.02], "Si101": [3.45, -0.61, 1.36], "O190": [-0.67, 0.98, -3.58], "O186": [-3.33, 1.19, -1.48], "La34": [-0.44, -1.4, -3.62], "Si94": [1.9, 2.9, -1.88], "O166": [2.85, 1.57, -2.28], "Si124": [-1.06, -3.89, 1.2], "La25": [5.31, 0.87, -2.18], "O146": [1.67, 1.79, -6.15], "La4": [3.63, 2.75, -5.16], "O74": [5.43, 1.24, -4.34], "O177": [5.08, 4.35, -4.29], "O85": [2.87, 4.7, -6.4], "O184": [5.23, 2.81, -6.81]}}, "higher_forms_without_the_electronic_search": {"r²SCAN": [{"eV_higher": 0.54, "net_spin_moment_mu_B": 1, "new_bonds_angstrom": {"Si107–O166": 1.74}, "broken_bonds_angstrom": {"La4–O166": 3.16, "La34–O62": 3.31}}]}}, {"charge": "0", "formation_energy_eV": {"HSE06": 5.51, "HISS": 5.95, "r²SCAN": 5.65}, "in_HSE06": {"net_spin_moment_mu_B": 0, "atoms": [{"atom": "Si107", "bonds_angstrom": {"O64": 1.604, "O185": 1.653, "O180": 1.672, "Si102": 2.441}, "bond_angles_degrees": [96.3, 101.8, 108.6, 112.4, 113.2, 124.6], "iao_charge": 1.33, "iao_charge_in_the_clean_stack": 1.77}, {"atom": "Si102", "bonds_angstrom": {"O63": 1.611, "O46": 1.652, "O183": 1.666, "Si107": 2.441}, "bond_angles_degrees": [105.7, 105.8, 107.2, 108.7, 113.5, 115.6], "iao_charge": 1.34, "iao_charge_in_the_clean_stack": 1.77}], "distances_across_the_defect_angstrom": {"Si107–Si102": 2.44}, "new_bonds_angstrom": {"Si102–Si107": 2.44}, "largest_move_of_a_host_atom_angstrom": {"within 5 Å": 0.59, "beyond": 0.23}, "included_correction_for_periodic_images_eV": 0.0, "near_atoms_angstrom": {"Si102": [-1.02, -0.86, -0.17], "Si107": [1.14, 0.1, -0.75], "O183": [-2.09, 0.26, 0.46], "O180": [1.07, 1.73, -1.11], "O46": [-0.74, -2.18, 0.78], "O185": [2.49, 0.02, 0.2], "O64": [1.39, -0.8, -2.06], "O63": [-1.72, -1.43, -1.5], "La5": [-1.38, 2.38, -2.01], "O136": [2.18, -1.1, 2.51], "Si101": [3.28, -0.72, 1.41], "Si125": [-3.58, 0.68, -0.14], "O190": [-0.79, 0.99, -3.71], "La34": [-0.52, -1.43, -3.67], "Si94": [1.95, 2.82, -2.06], "O186": [-3.41, 1.33, -1.63], "Si124": [-1.06, -3.71, 1.17]}}, "change of HSE06's formation energy in a cell of twice the area, eV": 0.02}], "to_add_to_HSE06's_formation_energies_eV": {"with O from amorphous SiO₂ that is in equilibrium with the element Si": -4.29}, "charges_tried_and_not_held": {"r²SCAN": {"−1": "an electron lay in the stack's own empty states, wholly or in part", "−2": "an electron lay in the stack's own empty states, wholly or in part"}}, "agreement_of_the_functionals": {"formation_energies_of_one_sign": "2 of 3"}, "run_times": ["r²SCAN relaxation in our DFT code, 22 runs (194 to 195 atoms): 94 to 1,537 s each on 16 vCPUs (AMD EPYC, Intel Xeon).", "search of the defect's forms with the learned potential PET-MAD, 2 runs (194 atoms): 145 to 227 s each on 16 vCPUs (Intel Xeon).", "r²SCAN single point with a search for lower states in our DFT code, 4 runs (194 to 195 atoms): 114 to 494 s each on 16 vCPUs (AMD EPYC).", "r²SCAN rough single points on the proposed forms in our DFT code, 3 runs (194 atoms): 67 to 548 s each on 16 vCPUs (AMD EPYC, Intel Xeon).", "relaxations with a learned potential, and not DFT, 6 runs (194 atoms): 5 to 15 s each on one shared H100.", "HSE06 relaxation in our DFT code, 6 runs (194 to 195 atoms): 384 to 4,937 s each on 16 vCPUs (AMD EPYC, Intel Xeon).", "HSE06 single point with a search for lower states in our DFT code (195 atoms): 28 s on one H200.", "HSE06 single point with a search for lower states in our DFT code, 5 runs (194 atoms): 551 to 2,490 s each on 32 vCPUs (AMD EPYC, Intel Xeon).", "HISS single point with a search for lower states in our DFT code, 3 runs (194 atoms): 639 to 1,009 s each on 32 vCPUs (AMD EPYC, Intel Xeon).", "HISS single point with a search for lower states in our DFT code (195 atoms): 43 s on one H200.", "TASK single point with a search for lower states in our DFT code, 4 runs (194 to 195 atoms): 116 to 309 s each on 16 vCPUs (AMD EPYC, Intel Xeon).", "HSE06 relaxation in our DFT code, 4 runs (389 to 390 atoms): 36 to 100 s each on one H100."]}